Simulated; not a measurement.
{"film": "amorphous In–Zn oxide (In:Zn = 1:1)", "defect": "one added H", "series": "Added H atoms in amorphous In–Zn oxide (In:Zn = 1:1), from site to site", "method": "Plane-wave PAW DFT in our DFT code, at the one k-point (¼, ¼, ¼) and at the film's own fixed lattice. r²SCAN found the structures, with the middle of a smooth cutoff at 330 eV in the searches and then at 540 eV. HSE06, DD-PBE0 and HISS are single points at those structures, at 510 eV. DD-PBE0 has 1/ε∞ = 0.248 of exact exchange, by the film's calculated ε∞, and HISS is a double range-separated hybrid. An even number of electrons was relaxed without spin, and then tested for a lower magnetic state in r²SCAN, but in the hybrids only at saddles with a narrow gap. \"HSE06, relaxed\" is no single point, but has each structure converged again in HSE06. At each charge DFT relaxed starting structures about the site, and for a full shell that stayed there a learned potential proposed more. The lowest form at the site was taken, which needn't be the lowest in the cell. Where hops were searched, it then settled, step by step, into any lower minimum that it reaches with its electrons kept, either over less than 0.2 eV or, if that minimum is no hop away, by a way no higher than its lowest hop. Values are for the settled form unless they say otherwise. H was searched throughout one sphere, of radius 3.5 Å about an O, so its forms lie at different places. At +1 it's a hydroxyl. At −1 it was searched as H⁻ on metal, and separately as a hydroxyl beside two electrons that metals trap within 4.2 Å of the H, and a level takes the lower of those in each method unless it says otherwise. That second search mostly began by drawing two metals together as the O between them made way. It had no learned potential, hops or settling, so how fast its form arises is unknown, and charge 0 wasn't started from it. A hop moves an O or H by over 1.5 Å to another site, or changes what an H is bonded to. It keeps any trapped electrons at every minimum and saddle on its way, and in r²SCAN has a barrier back of at least 0.15 eV. Its barrier is r²SCAN's highest saddle over the start, with no zero-point energy or correction for images. Where it has several, those within 0.1 eV of that one were tested too, and some lower ones, as where its prefactor is large. Its rate adds the waiting time over any of them that lengthens the wait by a quarter or more in some method. An untested one may still be the slowest. A rate is along that one way, and counts no time in any minimum but the start. A hop's end may fall further. A single hop may be undone, so these aren't the activation energies of diffusion. Climbing-image nudged elastic bands (NEBs) ran towards the likeliest neighbouring minima. A saddle was sought at each hump, and any that converged was relaxed down both sides, until saddles, or NEBs with no hump, joined the two ends, or a few rounds had run. The lowest hops found are given, with each sort of end in turn. Rates are from harmonic transition-state theory with quantum modes and no thermal expansion, times Skodje and Truhlar's tunnelling factor for a parabolic barrier. A prefactor is one saddle's rate divided by exp(−barrier/kT), so it includes the zero-point energy, which the barrier leaves out. Every method's rate has r²SCAN's prefactor, in which any other mode within 15 cm⁻¹ of zero counts as 15. The modes are the whole cell's, at the lower cutoff. Structures and charges are r²SCAN's. In, Ga and Zn count as bonded to O within 2.65, 2.35 and 2.5 Å, and to H within 2.45, 2.2 and 2.25. A bond to O is broken or made if it passes that by 0.15 Å on both sides. Coordinates are in Å from the O, the vacant site, the H or the middle of two H.", "film's_making": "The film is modelled by 7 cubic, periodic and stoichiometric cells of 162 atoms, with no surface and no hydrogen of their own. A learned potential cooled each from a melt, at 10 K/ps from 1,900 to 700 K, at no pressure. 5 more of this film's cells were dropped for beginning to crystallise. r²SCAN relaxed the cells to zero pressure, though a cube keeps a shear stress of about 1 GPa, and aged them: it put a vacancy (neutral, and +2) or a proton at each O, or a hydride beside each metal atom, relaxed, undid that and relaxed again, and kept any form that was over 0.04 eV lower with no O–O or metal–metal bond. A wider search can still find lower ones. A sputtered or ALD film isn't made so, and its structure may differ.", "known_errors": "At 34 sites r²SCAN's search was repeated with twice the effort and another seed. Of their 50 lowest barriers, 37 stayed within 0.05 eV. The rest moved by a median of 24%, and three several-fold, mostly as the defect began in another form. At the full cutoff and with opposite finite differences, 12 hops' r²SCAN prefactors moved by 0.08 of a decade (root mean square; 20%), but the harmonic approximation itself wasn't tested. Converged again in cells eight times as large, in r²SCAN at the lower cutoff, 61 barriers moved by 0.10 eV (root mean square; 12% of their mean), and most where the defect rearranges the film widely. Nine more had saddles whose filled level lay over r²SCAN's conduction edge or within 0.3 eV of it, and at least four of those ionised. Even with their electrons kept at the defect, the nine fell by 25% on average (17% in HSE06 at those structures), and two by over 75%. At the same structures, 31 r²SCAN barriers differed in VASP by 0.05 eV (root mean square; 6%). Against the RPA at the same structures, 36 barriers of defects with H were on average 12% lower in r²SCAN, and 7 to 8% in HSE06 and DD-PBE0, while HISS's scattered by 12%. For 24 of bare vacancies, the root mean square difference was 5% in HSE06 and DD-PBE0, 10% in r²SCAN and 14% in HISS. ", "lab_check": "We found no measurement of single hops in a film, or of H⁻'s, so only H⁺'s long-range diffusion was tested. For H⁺ in crystalline In₂O₃, HSE06's diffusivity at 450 °C was 6 times the measured one, within our bar of 30 times, but its activation energy was 44% (0.21 eV) too high, which misses our bar of 25%. In amorphous InGaZnO₄, HSE06's diffusivity (a geometric mean of eight cells) was off from four measured ones by a factor of 12 (from the logarithms' root mean square), within the bar of 30, being about 12 times too low at 100 °C and 19 times too high at 400. Its activation energy was 54% (0.44 eV) over the slope through those four, which misses the bar of 25%, and the other methods' were 46 to 68% over. The search was widened after the first comparison, in which HSE06 had a factor of 14 and 61%. The four are from one study, by way of a later paper's figure, of films rich in H whose ratio we took to be 1:1:1, and don't lie on one line: deuterium's slope up to 200 °C is 0.89 eV, and H's from 300 °C is 1.29. In crystalline ZnO, where we set no bar as measured slopes disagree, HSE06's diffusivity at 300 °C was about 85 times two measured ones, which traps may lower. Models of films' anneals and transistors' drift that were built on like calculations have missed their tests against measurements.", "cell": {"atoms": "In36 Zn36 O90", "side_Å": 12.68, "film's_density_g/cm³": 6.32}, "site": "cell 3, site 153, an O that was chosen at random, apart from its cell's others", "charges": [{"charge": "+1", "start": {"hydrogen_is": "a hydroxyl", "hydrogen": [{"nearest_O_Å": 1.065, "next_O_Å": 1.36, "between_those_O_Å": 2.43, "nearest_O's_metals": "In at 2.15 Å (6 O), In at 2.24 Å (5 O), In at 2.36 Å (6 O)", "Bader_charge_e": 0.63}]}, "search": "35 relaxations at neighbouring places, 37 NEBs and 42 saddles", "hops": [{"hop": "the proton moves to another O", "saddles_on_the_way": 2, "H_moves_Å": [0.53], "film's_change": {"furthest_move": "O by 2.12 Å", "move_over_0.5_Å": "10 O, 1 Zn and 1 In", "bonds_broken": "4 In–O and 4 Zn–O", "bonds_made": "4 In–O and 5 Zn–O"}, "saddle": {"its_unstable_mode_moves_most": "O", "hydrogen": [{"nearest_O_Å": 1.034, "next_O_Å": 1.47, "between_those_O_Å": 2.51, "nearest_O's_metals": "In at 2.14 Å (5 O), In at 2.17 Å (5 O), In at 2.38 Å (6 O)", "Bader_charge_e": 0.63}], "moving_O's_metals": "In at 2.03 Å (5 O), In at 2.08 Å (6 O), In at 2.16 Å (6 O)", "atoms_within_3.5_Å_of_the_moving_O_xyz": "O 0.00 0.00 0.00; In -0.02 2.00 -0.37; In 0.28 -2.05 -0.24; In -0.74 0.06 2.03; H 1.95 -0.66 1.37; O -0.85 -2.02 1.56; O 2.35 -1.28 0.65; O 1.43 0.30 2.36; In 2.61 0.00 -1.04; O -0.79 2.14 1.69; O -1.47 -1.90 -1.53; O 1.61 1.62 -1.75; O -1.90 0.90 -2.00; In -3.04 -0.38 -0.87; O 1.77 -1.81 -2.13; Zn -1.13 -0.76 -3.05", "imaginary_wavenumber_cm⁻¹": 79}, "end": {"hydrogen_is": "a hydroxyl", "hydrogen": [{"nearest_O_Å": 1.002, "next_O_Å": 1.58, "between_those_O_Å": 2.58, "nearest_O's_metals": "In at 2.09 Å (5 O), In at 2.24 Å (6 O), In at 2.41 Å (6 O)", "Bader_charge_e": 0.62}]}, "end_over_the_start_eV": {"r²SCAN": 0.33, "HSE06": 0.24, "DD-PBE0": 0.24, "HISS": 0.16, "HSE06, relaxed": 0.25}, "barrier_eV": {"r²SCAN": 0.8, "HSE06": 0.73, "DD-PBE0": 0.74, "HISS": 0.76, "HSE06, relaxed": 0.73}, "barrier's_range_across_methods": {"eV": 0.06, "percent_of_their_mean": 8}, "zero-point_change_eV": 0.02, "rates": {"100 °C": {"prefactor_THz": 4.0, "log10_of_the_rate_per_second": {"r²SCAN": 1.8, "HSE06": 2.7, "DD-PBE0": 2.6, "HISS": 2.3, "HSE06, relaxed": 2.7}, "range_in_decades": 0.9, "H's_rate_over_D's": 0.8}, "250 °C": {"prefactor_THz": 5.1, "log10_of_the_rate_per_second": {"r²SCAN": 5.0, "HSE06": 5.6, "DD-PBE0": 5.6, "HISS": 5.4, "HSE06, relaxed": 5.6}, "range_in_decades": 0.6, "H's_rate_over_D's": 0.9}, "400 °C": {"prefactor_THz": 5.7, "log10_of_the_rate_per_second": {"r²SCAN": 6.8, "HSE06": 7.3, "DD-PBE0": 7.2, "HISS": 7.1, "HSE06, relaxed": 7.3}, "range_in_decades": 0.5, "H's_rate_over_D's": 0.9}}}, {"hop": "the proton moves to another O", "saddles_on_the_way": 4, "at_the_highest": "H turns on its O", "H_moves_Å": [3.72], "film's_change": {"furthest_move": "Zn by 1.40 Å", "move_over_0.5_Å": "3 Zn, 5 O and 1 In", "bonds_broken": "3 In–O and 3 Zn–O", "bonds_made": "4 In–O and 3 Zn–O"}, "saddle": {"its_unstable_mode_moves_most": "H", "hydrogen": [{"nearest_O_Å": 0.96, "next_O_Å": 1.98, "between_those_O_Å": 2.61, "nearest_O's_metals": "In at 2.08 Å (5 O), In at 2.12 Å (5 O)", "Bader_charge_e": 0.55}], "atoms_within_3.5_Å_of_the_moving_H_xyz": "H 0.00 0.00 0.00; O 0.75 0.01 0.60; O -1.46 1.34 0.17; In -2.35 -0.68 0.02; O 1.33 -1.62 -1.47; In 0.45 -1.32 2.18; In 2.25 1.29 -0.16; In -0.79 1.41 -2.11; O -2.05 -0.23 -1.97; O -1.69 -1.39 1.92; O 0.98 2.35 -1.53; In -0.59 2.11 2.11; O -1.65 -2.61 -0.51; In -0.42 -2.53 -2.24; O 0.13 0.61 3.39; O 2.69 1.16 1.87", "imaginary_wavenumber_cm⁻¹": 580}, "end": {"hydrogen_is": "a hydroxyl", "hydrogen": [{"nearest_O_Å": 0.967, "next_O_Å": 2.11, "between_those_O_Å": 2.72, "nearest_O's_metals": "In at 2.14 Å (5 O), In at 2.26 Å (5 O), In at 2.43 Å (6 O)", "Bader_charge_e": 0.57}]}, "end_over_the_start_eV": {"r²SCAN": 0.38, "HSE06": 0.4, "DD-PBE0": 0.4, "HISS": 0.37, "HSE06, relaxed": 0.4}, "barrier_eV": {"r²SCAN": 1.22, "HSE06": 1.19, "DD-PBE0": 1.19, "HISS": 1.24, "HSE06, relaxed": 1.18}, "barrier's_range_across_methods": {"eV": 0.05, "percent_of_their_mean": 4}, "zero-point_change_eV": 0.0, "other_saddles_that_slow_it": [{"over_r²SCAN's_highest_eV": {"r²SCAN": -0.31, "HSE06": -0.25, "DD-PBE0": -0.25, "HISS": -0.2}, "imaginary_wavenumber_cm⁻¹": 32, "zero-point_change_eV": -0.02, "prefactor_THz": {"100 °C": 47.0, "250 °C": 54.0, "400 °C": 58.0}}], "rates": {"100 °C": {"prefactor_THz": 510.0, "log10_of_the_rate_per_second": {"r²SCAN": -1.7, "HSE06": -1.4, "DD-PBE0": -1.4, "HISS": -2.0, "HSE06, relaxed": -1.3}, "range_in_decades": 0.7, "H's_rate_over_D's": 1.0}, "250 °C": {"prefactor_THz": 730.0, "log10_of_the_rate_per_second": {"r²SCAN": 3.1, "HSE06": 3.4, "DD-PBE0": 3.3, "HISS": 2.9, "HSE06, relaxed": 3.4}, "range_in_decades": 0.5, "H's_rate_over_D's": 1.0}, "400 °C": {"prefactor_THz": 950.0, "log10_of_the_rate_per_second": {"r²SCAN": 5.8, "HSE06": 6.0, "DD-PBE0": 5.9, "HISS": 5.6, "HSE06, relaxed": 6.0}, "range_in_decades": 0.5, "H's_rate_over_D's": 1.0}}, "notes": ["Its rates, and H's over D's (in r²SCAN), count the other saddle given too, while the barrier and the prefactor beside them are those of r²SCAN's highest alone. A height over it is from single points at both saddles, as the search left them, with spin tested only at a narrow gap. Relaxed HSE06 takes HSE06's."]}, {"hop": "the proton moves to another O", "saddles_on_the_way": 4, "H_moves_Å": [4.09], "film's_change": {"furthest_move": "Zn by 1.38 Å", "move_over_0.5_Å": "2 Zn, 4 O and 1 In", "bonds_broken": "4 In–O and 3 Zn–O", "bonds_made": "4 In–O and 4 Zn–O"}, "saddle": {"its_unstable_mode_moves_most": "H", "hydrogen": [{"nearest_O_Å": 1.202, "next_O_Å": 1.25, "between_those_O_Å": 2.45, "nearest_O's_metals": "In at 2.04 Å (4 O), In at 2.18 Å (5 O), In at 2.25 Å (6 O)", "Bader_charge_e": 0.6}], "atoms_within_3.5_Å_of_the_moving_H_xyz": "H 0.00 0.00 0.00; O 0.15 -0.43 -1.11; O -0.07 0.49 1.15; In 1.04 -2.02 -0.21; In -0.92 2.13 0.10; O -1.90 -1.82 0.02; O 2.50 0.82 -0.54; In 1.95 0.07 1.96; In -1.94 -0.81 -1.83; O -1.68 1.38 -1.88; In 1.72 0.39 -2.39; O 1.22 -2.09 1.85; Zn -1.29 0.15 2.76", "imaginary_wavenumber_cm⁻¹": 906}, "end": {"hydrogen_is": "a hydroxyl", "hydrogen": [{"nearest_O_Å": 0.987, "next_O_Å": 1.96, "between_those_O_Å": 2.91, "nearest_O's_metals": "Zn at 2.05 Å (4 O), In at 2.19 Å (5 O), In at 2.30 Å (5 O)", "Bader_charge_e": 0.59}]}, "end_over_the_start_eV": {"r²SCAN": 0.63, "HSE06": 0.66, "DD-PBE0": 0.66, "HISS": 0.7, "HSE06, relaxed": 0.64}, "barrier_eV": {"r²SCAN": 1.25, "HSE06": 1.29, "DD-PBE0": 1.29, "HISS": 1.38, "HSE06, relaxed": 1.28}, "barrier's_range_across_methods": {"eV": 0.12, "percent_of_their_mean": 9}, "zero-point_change_eV": -0.08, "other_saddles_that_slow_it": [{"over_r²SCAN's_highest_eV": {"r²SCAN": -0.03, "HSE06": -0.09, "DD-PBE0": -0.1, "HISS": -0.14}, "imaginary_wavenumber_cm⁻¹": 580, "zero-point_change_eV": 0.0, "prefactor_THz": {"100 °C": 510.0, "250 °C": 730.0, "400 °C": 950.0}}], "rates": {"100 °C": {"prefactor_THz": 470.0, "log10_of_the_rate_per_second": {"r²SCAN": -2.4, "HSE06": -2.7, "DD-PBE0": -2.8, "HISS": -3.9, "HSE06, relaxed": -2.7}, "range_in_decades": 1.5, "H's_rate_over_D's": 2.5}, "250 °C": {"prefactor_THz": 220.0, "log10_of_the_rate_per_second": {"r²SCAN": 2.2, "HSE06": 2.0, "DD-PBE0": 1.9, "HISS": 1.1, "HSE06, relaxed": 2.0}, "range_in_decades": 1.1, "H's_rate_over_D's": 2.0}, "400 °C": {"prefactor_THz": 160.0, "log10_of_the_rate_per_second": {"r²SCAN": 4.8, "HSE06": 4.6, "DD-PBE0": 4.5, "HISS": 3.9, "HSE06, relaxed": 4.6}, "range_in_decades": 0.9, "H's_rate_over_D's": 1.7}}, "notes": ["Its rates, and H's over D's (in r²SCAN), count the other saddle given too, while the barrier and the prefactor beside them are those of r²SCAN's highest alone. A height over it is from single points at both saddles, as the search left them, with spin tested only at a narrow gap. Relaxed HSE06 takes HSE06's."]}, {"hop": "the proton moves to another O", "saddles_on_the_way": 2, "H_moves_Å": [3.04], "film's_change": {"furthest_move": "Zn by 1.29 Å", "move_over_0.5_Å": "2 Zn, 5 O and 3 In", "bonds_broken": "3 In–O and 1 Zn–O", "bonds_made": "4 In–O and 3 Zn–O"}, "saddle": {"its_unstable_mode_moves_most": "H", "hydrogen": [{"nearest_O_Å": 1.16, "next_O_Å": 1.32, "between_those_O_Å": 2.47, "nearest_O's_metals": "In at 2.15 Å (5 O), In at 2.21 Å (5 O), In at 2.29 Å (5 O)", "Bader_charge_e": 0.61}], "atoms_within_3.5_Å_of_the_moving_H_xyz": "H 0.00 0.00 0.00; O 1.01 0.43 -0.38; O -1.20 -0.51 0.23; In -1.30 -0.95 -1.75; O -0.39 1.88 1.53; In -2.39 1.23 0.80; In 2.65 -0.88 0.28; In 1.29 2.55 0.44; In 1.31 1.05 -2.42; In 0.04 0.39 2.93; O -0.04 -1.71 2.53; O -2.64 1.40 -1.26; O 2.49 -0.07 2.19; O 0.28 -0.72 -3.31; O -0.59 -2.96 -1.63; O 2.40 -2.14 -1.33", "imaginary_wavenumber_cm⁻¹": 730}, "end": {"hydrogen_is": "a hydroxyl", "hydrogen": [{"nearest_O_Å": 0.982, "next_O_Å": 1.89, "between_those_O_Å": 2.69, "nearest_O's_metals": "Zn at 2.14 Å (4 O), In at 2.18 Å (6 O), In at 2.37 Å (6 O), In at 2.50 Å (6 O)", "Bader_charge_e": 0.6}]}, "end_over_the_start_eV": {"r²SCAN": 0.74, "HSE06": 0.85, "DD-PBE0": 0.85, "HISS": 1.03, "HSE06, relaxed": 0.84}, "barrier_eV": {"r²SCAN": 1.56, "HSE06": 1.58, "DD-PBE0": 1.59, "HISS": 1.74, "HSE06, relaxed": 1.56}, "barrier's_range_across_methods": {"eV": 0.18, "percent_of_their_mean": 11}, "zero-point_change_eV": -0.09, "rates": {"100 °C": {"prefactor_THz": 200.0, "log10_of_the_rate_per_second": {"r²SCAN": -6.7, "HSE06": -7.0, "DD-PBE0": -7.2, "HISS": -9.2, "HSE06, relaxed": -6.8}, "range_in_decades": 2.5, "H's_rate_over_D's": 2.6}, "250 °C": {"prefactor_THz": 94.0, "log10_of_the_rate_per_second": {"r²SCAN": -1.0, "HSE06": -1.3, "DD-PBE0": -1.3, "HISS": -2.8, "HSE06, relaxed": -1.1}, "range_in_decades": 1.8, "H's_rate_over_D's": 1.9}, "400 °C": {"prefactor_THz": 66.0, "log10_of_the_rate_per_second": {"r²SCAN": 2.2, "HSE06": 2.0, "DD-PBE0": 1.9, "HISS": 0.8, "HSE06, relaxed": 2.1}, "range_in_decades": 1.4, "H's_rate_over_D's": 1.7}}}], "notes": ["The search also has a saddle that r²SCAN converged from a structure to which HSE06 had carried a higher one."]}, {"charge": "−1", "start": {"hydrogen_is": "H on metal", "hydrogen": [{"nearest_O_Å": 2.44, "its_metals": "Zn at 1.68 Å (4 O), In at 1.79 Å (4 O)", "Bader_charge_e": -0.43}]}, "search": "22 relaxations at neighbouring places, 12 NEBs and 19 saddles", "ionising": "It can give electrons to the conduction band, as it becomes a hydroxyl. In r²SCAN the lowest such way found has its top 0.78 eV over the start. That is only an upper bound, and has no rate, since the band lies well over its true edge at this k-point. That way is lower than any hop that was found at this charge, so in r²SCAN it would probably ionise first.", "hops": [{"hop": "H moves among the metals", "saddles_on_the_way": 1, "H_moves_Å": [3.98], "film's_change": {"furthest_move": "O by 0.68 Å", "move_over_0.5_Å": "1 O and 1 In", "bonds_broken": "2 In–O"}, "saddle": {"its_unstable_mode_moves_most": "H", "hydrogen": [{"nearest_O_Å": 2.204, "its_metals": "In at 1.76 Å (4 O), In at 1.86 Å (4 O)", "Bader_charge_e": -0.41}], "atoms_within_3.5_Å_of_the_moving_H_xyz": "H 0.00 0.00 0.00; In -0.04 -1.33 -1.15; In 0.35 0.51 1.75; O -0.65 2.04 0.52; O 2.17 0.51 0.77; O -1.67 -0.19 -1.79; O -0.38 -2.39 0.68; In -2.38 0.94 -0.10; O -1.30 -0.41 2.71; O 2.02 -1.55 -1.74; Zn 0.09 2.96 -1.24", "imaginary_wavenumber_cm⁻¹": 162}, "end": {"hydrogen_is": "H on metal", "hydrogen": [{"nearest_O_Å": 2.289, "its_metals": "In at 1.72 Å (3 O), In at 2.05 Å (4 O)", "Bader_charge_e": -0.38}]}, "end_over_the_start_eV": {"r²SCAN": 0.14, "HSE06": -0.07, "DD-PBE0": -0.07, "HISS": -0.33, "HSE06, relaxed": -0.07}, "barrier_eV": {"r²SCAN": 1.1, "HSE06": 0.98, "DD-PBE0": 0.98, "HISS": 0.88}, "barrier's_range_across_methods": {"eV": 0.22, "percent_of_their_mean": 22}, "zero-point_change_eV": 0.04, "rates": {"100 °C": {"prefactor_THz": 2.7, "log10_of_the_rate_per_second": {"r²SCAN": -2.4, "HSE06": -0.8, "DD-PBE0": -0.9, "HISS": 0.5}, "range_in_decades": 2.9, "H's_rate_over_D's": 1.2}, "250 °C": {"prefactor_THz": 3.4, "log10_of_the_rate_per_second": {"r²SCAN": 1.9, "HSE06": 3.1, "DD-PBE0": 3.1, "HISS": 4.0}, "range_in_decades": 2.1, "H's_rate_over_D's": 1.2}, "400 °C": {"prefactor_THz": 3.8, "log10_of_the_rate_per_second": {"r²SCAN": 4.4, "HSE06": 5.2, "DD-PBE0": 5.2, "HISS": 6.0}, "range_in_decades": 1.6, "H's_rate_over_D's": 1.2}}, "notes": ["At the saddle, relaxing in HSE06 led to another structure, with a move of 1.1 Å, so that has no value."]}]}], "note_on_the_runs": "A run of rough relaxations has up to four, with the time of all and the steps of the longest.", "run_times": ["rough r²SCAN relaxations of a search, in our DFT code, 16 runs (163 atoms): 66 to 1,010 s each on 8 vCPUs (AMD EPYC, Intel Xeon).", "rough r²SCAN bands, with their saddles and descents, in our DFT code, 49 runs (163 atoms): 104 to 2,810 s each on 8 vCPUs (AMD EPYC, Intel Xeon).", "r²SCAN saddle search and single point, in our DFT code, 7 runs (163 atoms): 182 to 215 s each on 8 vCPUs (AMD EPYC).", "HSE06 saddle search and single point, in our DFT code, 3 runs (163 atoms): 27 to 65 s each on one H200.", "a rough r²SCAN saddle and its descents, in our DFT code (163 atoms): 469 s on 4 vCPUs (AMD EPYC).", "single points in HSE06, DD-PBE0, HISS, with the search for lower states, in our DFT code, 6 runs (163 atoms): 36 to 50 s each on one H100.", "HSE06 saddle search and single point, in our DFT code, 3 runs (163 atoms): 26 to 33 s each on one H100.", "r²SCAN relaxation and single point, in our DFT code, 5 runs (163 atoms): 144 to 183 s each on 8 vCPUs (AMD EPYC).", "HSE06 relaxation and single point, in our DFT code, 3 runs (163 atoms): 21 to 27 s each on one H100.", "the whole cell's rough r²SCAN force constants, by finite differences, in our DFT code, 4 runs (163 atoms): 156 to 163 s each on one H200.", "the whole cell's rough r²SCAN force constants, by finite differences, in our DFT code, 5 runs (163 atoms): 164 to 211 s each on one H100.", "single points in HSE06, DD-PBE0, HISS, with the search for lower states, in our DFT code, 4 runs (163 atoms): 35 to 45 s each on one H200.", "HSE06 relaxation and single point, in our DFT code, 2 runs (163 atoms): 23 to 24 s each on one H200.", "single points in r²SCAN, HSE06, DD-PBE0, HISS, with the search for lower states, in our DFT code, 4 runs (163 atoms): 42 to 62 s each on one H100."]}